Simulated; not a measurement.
{"material": "amorphous Al₇₉Ti₁₄La₇ oxide", "nominal_atomic_percent": {"Al": 30.74, "La": 2.72, "O": 61.09, "Ti": 5.45}, "how_its_cells_were_made": "The learned potential PET-MAD-S 1.6 cooled 6 melts of about 100 atoms (starting temperature 3000 to 3400 K) at 65 to 74 K/ps, with its pressure corrected to DFT's, to 45% of their starting temperature, and then to 300 K in a few ps. VASP, in r²SCAN+rVV10 without spin, then relaxed each glass's atoms and volume at 0 K. Springs kept the hot anions from pairing. So fast a quench leaves more disorder than a real glass has, and the composition may really crystallise or unmix.", "cell": "Number 2 of 6. One cell's values scatter about the glass's.", "atoms_in_the_cell": {"Al": 30, "La": 2, "O": 60, "Ti": 6}, "structure": {"method": "A learned potential's quench, last relaxed in r²SCAN+rVV10 by our DFT code.", "cubic_cell_side_angstrom": 10.307, "positions_angstrom": {"Al": [[3.99, 9.07, 0.17], [5.81, 8.51, 7.72], [9.78, 9.37, 2.95], [6.36, 1.25, 4.26], [1.89, 7.57, 1.99], [8.65, 4.24, 9.91], [7.11, 8.83, 4.48], [0.11, 9.62, 8.78], [7.83, 3.78, 2.76], [4.08, 3.03, 6.72], [2.36, 0.32, 2.26], [1.55, 7.03, 9.52], [8.76, 3.15, 6.92], [0.22, 5.27, 1.82], [6.54, 6.42, 10.0], [5.22, 4.32, 1.56], [5.09, 7.29, 2.37], [2.73, 5.55, 3.63], [3.8, 2.86, 3.78], [9.36, 7.4, 0.36], [3.06, 9.03, 7.69], [7.69, 9.53, 0.01], [1.06, 3.82, 8.27], [6.31, 4.51, 5.14], [0.58, 9.24, 5.82], [9.13, 1.36, 4.36], [5.41, 0.21, 2.0], [4.67, 7.14, 5.39], [2.19, 1.44, 8.35], [6.26, 5.21, 7.64]], "La": [[9.26, 6.01, 4.7], [5.77, 2.03, 9.33]], "O": [[6.64, 0.5, 0.67], [9.48, 4.4, 2.94], [2.14, 3.98, 4.24], [3.08, 6.32, 5.28], [9.53, 3.78, 8.41], [0.72, 6.79, 0.89], [1.06, 6.26, 3.2], [0.61, 7.45, 5.94], [5.7, 7.62, 4.01], [4.44, 9.23, 8.81], [1.19, 1.13, 0.98], [7.1, 5.08, 3.73], [5.66, 5.88, 6.06], [2.72, 7.91, 0.31], [2.59, 2.06, 2.66], [2.21, 9.75, 6.28], [7.61, 4.44, 6.44], [0.09, 10.26, 4.51], [5.82, 6.84, 8.43], [6.5, 10.02, 3.32], [5.12, 1.77, 3.04], [9.18, 0.21, 9.66], [7.91, 0.34, 5.21], [7.02, 8.63, 6.31], [9.74, 2.65, 5.44], [6.95, 9.7, 8.54], [3.74, 0.3, 1.01], [8.71, 8.22, 3.92], [3.4, 6.98, 2.71], [5.38, 0.69, 5.65], [1.3, 5.51, 8.66], [1.25, 9.16, 2.43], [1.81, 10.08, 8.76], [7.77, 1.78, 7.5], [9.09, 8.93, 1.32], [7.66, 7.73, 10.14], [1.87, 2.76, 9.47], [6.81, 3.63, 1.36], [2.58, 4.07, 6.93], [7.65, 2.44, 3.94], [4.16, 4.49, 2.96], [9.08, 5.6, 0.62], [2.41, 7.45, 7.95], [9.25, 0.84, 2.63], [5.25, 3.78, 7.82], [0.42, 4.84, 6.24], [9.75, 9.76, 7.14], [5.58, 6.05, 1.13], [3.46, 9.98, 3.61], [7.15, 4.9, 9.23], [5.0, 3.35, 5.18], [3.85, 1.58, 7.83], [10.31, 7.96, 9.22], [4.24, 3.3, 0.48], [4.42, 8.55, 6.45], [2.98, 1.94, 5.31], [9.17, 2.86, 0.56], [1.02, 2.17, 7.27], [1.62, 4.34, 1.33], [5.26, 8.69, 1.35]], "Ti": [[1.32, 3.18, 5.63], [9.71, 1.23, 0.89], [3.7, 0.17, 5.28], [1.76, 6.15, 6.71], [2.46, 2.87, 0.95], [7.94, 10.3, 7.04]]}}, "density": {"method": "The volume that VASP's r²SCAN+rVV10 gave after the learned potential's quench.", "known_error": "It was 4% from the measured density (root mean square) in 45 oxide glasses and dense films.", "g_per_cm3": 3.54}, "thermal_conductivity": {"method": "Calculated by the harmonic theory of Allen and Feldman, in r²SCAN+rVV10 without spin, by our plane-wave PAW DFT code. That relaxed the cell's atoms again at its volume, to 0.003 eV/Å, and found its force constants by perturbation theory, at 500 eV and Γ. They were interpolated to 4×4×4 wavevectors, with the long-ranged forces of the Born charges. A mode's diffusivity sums its couplings to the others by the heat flux, and we gave that sum's delta function a Gaussian's standard deviation of 1.5 meV, which is four spacings of the lower half of the modes. The modes have Bose–Einstein statistics, and the structure is frozen at every temperature. Anharmonicity, the long free paths of sound waves, any electrons' heat and a film's interfaces are left out.", "known_error": "It usually reads low, and it failed its check on films. For about 55 bulk oxide glasses at room temperature, it gave a median 0.8 of the measured value, and 0.65 to 1.1 for eight in ten. About a quarter of those were measured as diffusivities, which we multiplied by our own heat capacities. For 19 oxide and nitride films the median was 0.8 too, but that range was 0.5 to 1.6, and it predicted the changes between one laboratory's films no better than assuming none. In–Zn and In–Ga–Zn oxides read 0.45 to 0.75, and no oxide of Hf or Zr could be checked. Other temperatures are nearly unchecked, and the cold values can be much lower still, as Si₃N₄'s was at 100 K.", "at_300_k_w_per_m_k": 1.37, "along_x_y_and_z_at_300_k_w_per_m_k": [1.37, 1.33, 1.41], "by_temperature_w_per_m_k": {"100 K": 0.519, "150 K": 0.822, "200 K": 1.06, "250 K": 1.24, "300 K": 1.37, "400 K": 1.54, "500 K": 1.64, "600 K": 1.7}}, "dielectric_response": {"method": "Perturbation theory in r²SCAN+rVV10 by our DFT code, on a shifted 2×2×2 mesh, with the ions' part from the harmonic modes at Γ. One soft mode can dominate that part in a cell.", "known_error": "These weren't themselves checked against measurements. In 356 oxide cells both constants were a median 2% above those of a method in VASP, whose static constant erred by about 25% against measured oxides. That one was 1.6 to 1.8 times too high for five of nine films with much La or Zr, and only 0.4 to 0.6 of the four highest measured constants, those of Nb₂O₅, SrTa₂O₆, LaLuO₃ and a bismuth borate.", "electronic_dielectric_constant": 3.28, "static_dielectric_constant": 11.1, "mean_born_charges_e": {"Al": 2.88, "La": 4.04, "O": -1.99, "Ti": 4.12}}, "run_times": ["r²SCAN+rVV10 relaxation, perturbation theory with a field and Allen–Feldman sums in our DFT code (98 atoms): 252 s on 16 vCPUs (AMD EPYC)."]}